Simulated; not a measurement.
{"formula": "BaSrZnAs2", "space_group": "Cmc2_1", "property": "orbital make-up of the electronic states", "method": {"name": "r²SCAN+rVV10, with Löwdin's projections of the states", "program": "our DFT code", "known_error": "In our tests on 61 crystals, our DFT code and VASP agreed within 0.05 eV on a centre and 1 point on a share nine times in ten, but another choice of orbitals often changes a share by 10 to 60% of itself, and typically moves a centre by 0.1 eV, or by 0.3 for an early metal's d and 0.7 for a metal's p."}, "notes": ["Our DFT code projects the states on free atoms' orbitals, made orthogonal by Löwdin's method, and our own script averages over energy, so counts and shares are approximate.", "A shell's centre is the mean energy of the middle 80% of its filled states, over all its element's atoms, and its marks are the means around their 10% and 90% points. Its count includes its share of the bonds, so a formally empty shell has one too.", "In our tests against measurement (in arXiv:1505.05245 and arXiv:2007.11150), r²SCAN put the d states of Zn and Cd 1.6 to 3.2 eV too high.", "Energies are from the valence-band top, and states are counted down to −17 eV. A shell may have gaps between its marks, so its centre is a mean and needn't be a level. Weight in a distant band can pull a mark far out, and the centre too.", "The shares of the highest filled and the lowest empty state are means over any states that are degenerate with them. Those within 0.3 eV can differ, since a flatter band nearby can outweigh that state.", "The rest of the states lies in shells that aren't named, such as most elements' outer s, or in no orbital, as between the atoms. At the lowest empty state it is so large that the named shells are a poor description. Most metals' empty p shells aren't projected on, so their neighbours' counts and shares take in part of that weight.", "The empty d shells of Ba and Sr are projected on for the shares, and not for the counts.", "The d shells of Ba and Sr are wide enough to take in part of the neighbours' states, so their weight in the filled states can be too high.", "These states are calculated without spin–orbit coupling, which would split Ba 5p."], "caution": "The crystal's structure or ground state is in some doubt; see the notes after the results.", "values": {"filled_shells": {"Ba 5p": {"electrons_per_atom": 6.0, "centre_eV": -13.43, "lower_mark_eV": -13.7, "upper_mark_eV": -12.8}, "Zn 3d": {"electrons_per_atom": 10.0, "centre_eV": -7.02, "lower_mark_eV": -7.1, "upper_mark_eV": -6.9}, "As 4s": {"electrons_per_atom": 1.8, "centre_eV": -9.96, "lower_mark_eV": -10.7, "upper_mark_eV": -7.9}, "As 4p": {"electrons_per_atom": 4.8, "centre_eV": -1.69, "lower_mark_eV": -3.8, "upper_mark_eV": -0.8}}, "shares_within_0.3_eV_of_the_valence_band_top_percent": {"As 4p": 83, "Ba 5d": 6, "Sr 4d": 6, "Zn 3d": 1, "the rest": 3}, "shares_within_0.3_eV_of_the_conduction_band_bottom_percent": {"Ba 5d": 33, "Sr 4d": 23, "As 4p": 15, "As 4s": 6, "Zn 3d": 1, "the rest": 23}, "shares_of_the_highest_filled_state_percent": {"As 4p": 89, "Sr 4d": 3, "Ba 5d": 3, "Zn 3d": 1, "the rest": 3}, "shares_of_the_lowest_empty_state_percent": {"As 4s": 20, "Sr 4d": 14, "Ba 5d": 12, "As 4p": 10, "the rest": 45}}, "structure": {"cell": {"a": 4.407, "b": 17.105, "c": 7.53}, "sites": [["Ba", "4a", 0, 0.2059, 0], ["Sr", "4a", 0, 0.0292, 0.3151], ["Zn", "4a", 0, 0.4111, 0.1651], ["As", "4a", 0, 0.1594, 0.5867], ["As", "4a", 0, 0.4416, 0.5227]], "relaxed_in": "r²SCAN+rVV10", "starting_structure": "a guess, made by putting other elements into another crystal's structure, and relaxing or resizing it with learned potentials"}, "ground_state": {"method": "r²SCAN+rVV10", "program": "our DFT code", "energy_above_hull_meV_per_atom": 0, "magnetic_order": "none"}, "notes_on_the_results": {"notes": ["The highest energy at which Ba 5p holds most of the states is −13.16 eV, and the next band begins 2.30 eV above that.", "The remaining notes are on the crystal's structure and ground state.", "At its size, the gap in r²SCAN+rVV10 is typically 20 to 40% too narrow, by our tests, and can be under half the real one."]}, "run_times": {"this_property": ["Our DFT code, r²SCAN+rVV10 single point with density of states, 2 runs (10 atoms, 196 k-points, 1,352-point k-mesh for the density of states): 71 to 85 s each on 16 vCPUs (AMD EPYC).", "Of these, the runs added for the analysis of the shells (methods run: r²SCAN+rVV10) used 19 vCPU-minutes.", "Of these, the runs added for the analysis of the band edges (methods run: r²SCAN+rVV10) used 23 vCPU-minutes.", "A calculation may also rest on runs that weren't added for it."]}}